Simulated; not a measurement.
{"formula": "Ca4MgIn3", "space_group": "R-3m", "property": "electric field gradients and quadrupole couplings", "method": {"name": "r²SCAN", "program": "dft", "known_error": "In our tests on 74 crystals, 83 quadrupole couplings of various elements lay typically 10% from the measured ones, and within 25% four times in five, though small ones can be far off."}, "notes": ["The gradients are for atoms at rest. Vzz is the tensor's principal value of largest size. A coupling is the size of eQVzz/h, for the isotope's tabulated quadrupole moment Q (Stone, IAEA, INDC(NDS)-0833, 2021). A site's number counts its element's sites in the structure's order.", "Spin–orbit coupling is left out, which can move the gradients at and beside In. In our tests it moved some heavy elements' by next to nothing, and Bi's in Bi₂Se₃ by over half."], "caution": "Some of these results are doubtful; see the notes after them.", "structure": {"cell": {"a": 5.454, "c": 26.734}, "sites": [["Ca", "6c", 0, 0, 0.1273], ["Ca", "6c", 0, 0, 0.3776], ["Mg", "3a", 0, 0, 0], ["In", "3b", 0, 0, 0.5], ["In", "6c", 0, 0, 0.2544]], "relaxed_in": "r²SCAN", "starting_structure": "a calculated one from the Alexandria database"}, "values": {"sites": {"Ca1": {"Vzz_1e21_V_per_m2": 0.18, "asymmetry": 0.0, "isotope": "43Ca", "quadrupole_coupling_size_MHz": 0.177, "highest_NQR_line_MHz": 0.038}, "Ca2": {"Vzz_1e21_V_per_m2": -0.15, "asymmetry": 0.0, "isotope": "43Ca", "quadrupole_coupling_size_MHz": 0.15, "highest_NQR_line_MHz": 0.032}, "Mg": {"Vzz_1e21_V_per_m2": -0.12, "asymmetry": 0.0, "isotope": "25Mg", "quadrupole_coupling_size_MHz": 0.573, "highest_NQR_line_MHz": 0.172}, "In1": {"Vzz_1e21_V_per_m2": 0.91, "asymmetry": 0.0, "Vzz_axis": "along c (towards a neighbouring Ca)", "isotope": "115In", "quadrupole_coupling_size_MHz": 17.1, "highest_NQR_line_MHz": 2.84}, "In2": {"Vzz_1e21_V_per_m2": 1.16, "asymmetry": 0.0, "Vzz_axis": "along c (towards a neighbouring Ca)", "isotope": "115In", "quadrupole_coupling_size_MHz": 21.7, "highest_NQR_line_MHz": 3.62}}}, "ground_state": {"method": "r²SCAN", "program": "dft", "energy_above_hull_meV_per_atom": 3, "magnetic_order": "none"}, "notes_on_the_results": {"notes": ["By Löwdin's projections, In1's p orbital along the axis of Vzz holds 0.77 electrons, and the two across it 0.79 each on average; In2's p orbital along the axis of Vzz holds 0.90 electrons, and the two across it 0.94 each on average. These counts move charge from anions to cations, so they compare only between sites with like neighbours, and to about 0.03 electron. In our tests an imbalance of under 0.2 electron followed the gradient poorly.", "At Ca1, Ca2 and Mg, a coarser mesh of k-points may change the gradient by up to a quarter, or by 0.04 × 10²¹ V/m² where it is small."]}, "run_times": {"this_property": ["r²SCAN single point with electric field gradients, 2 runs (8 atoms): 10 s (864 k-points) and 12 s (1,728 k-points) on 16 vCPUs (AMD EPYC).", "r²SCAN single point (8 atoms, 500 k-points): 18 s on 4 vCPUs (AMD EPYC).", "Together these used 7.1 vCPU-minutes."]}}